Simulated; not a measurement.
{"formula": "FeRh4Ge2", "space_group": "R-3m", "property": "magnetic ground state among collinear orders", "method": {"name": "r²SCAN", "program": "dft", "known_error": "On metals of V to Ni other than oxides and halides in our tests, it told rightly whether a magnet has a net moment or is an antiferromagnet in 82 of 96, made strong magnets' net moments 14% too large on average, and gave moments to 13 of 22 that have no magnetic order. Its competing phases and elements may have used one too. Put on one zero, their energies agreed within 0.13 meV per atom in nine of ten, but about one magnetic run in fifty ended in another state."}, "notes": ["The moments are spins alone, and a site's is that within a sphere whose radius is about 0.4 of its atom's shortest bond.", "A label such as Rh1 counts that element's sites, in the structure's order.", "Moments that are too large can reverse the polarisation's sign, as they do in iron.", "In our tests r²SCAN made most magnetic metals' net moments too large, a few by over half. A weak moment can be several times too large, and even a large one may not be real."], "caution": "Some of these results are doubtful; see the notes after them.", "values": {"magnetic_order": "ferromagnetic", "kind_of_order_is_decided_in_this_method": true, "net_moment_μB_per_formula_unit": 4.36, "magnetisation_T": 0.5, "site_moments_μB": {"Fe": 3.33, "Rh1": 0.18, "Rh2": 0.41}, "spin_polarisation_at_fermi_level_percent": -12, "list_of_orders": [{"order": "parallel spins", "energy_meV_per_magnetic_atom": 0}, {"order": "spins opposed in none of the Fe–Fe pairs at 4.14 Å, none at 7.18 Å and half at 7.20 Å", "energy_meV_per_magnetic_atom": 13.3}, {"order": "spins opposed in none of the Fe–Fe pairs at 4.14 Å, none at 7.18 Å and all at 7.20 Å", "energy_meV_per_magnetic_atom": 51}, {"order": "spins opposed in 2/3 of the Fe–Fe pairs at 4.14 Å, 2/3 at 7.18 Å and 2/3 at 7.20 Å", "energy_meV_per_magnetic_atom": 121}]}, "structure": {"cell": {"a": 4.143, "c": 20.378}, "sites": [["Fe", "3a", 0, 0, 0], ["Rh", "6c", 0, 0, 0.1241], ["Rh", "6c", 0, 0, 0.3739], ["Ge", "6c", 0, 0, 0.2451]], "relaxed_in": "r²SCAN", "starting_structure": "a calculated one from the Alexandria database"}, "ground_state": {"method": "r²SCAN", "program": "dft", "energy_above_hull_meV_per_atom": 0}, "notes_on_the_results": {"notes": ["By their coarse meshes of k-points, the list's energies can be several meV off.", "The polarisation is averaged over about 0.1 eV, and is negative since it favours the minority spin.", "This is the lowest state found from eight collinear starts. The list's distances and energies, per Fe, are from rougher runs with fewer k-points, on the structure relaxed from parallel spins. With the two compared states relaxed and with the full k-points, the best other state lies 9.5 meV per Fe higher. The best other state turns over less often than the simplest orders do, as with two layers up and two down, or unevenly, as with one spin in four. Against parallel spins, the lowest of the simplest lies at +44 meV per Fe with the full k-points. The list leaves out further states, from +127 up."]}}